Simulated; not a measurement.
{"material": "amorphous Mg₀.₈La₀.₂O₁.₁ on GaN", "family": "amorphous insulators on GaN and silicon carbide", "design": {"channel": "GaN", "host": "Mg", "guest": "La", "share": 0.2, "nitrogen": 0}, "what": "one periodic stack of amorphous Mg₀.₈La₀.₂O₁.₁ and GaN(0001), with two interfaces", "formula": "Ga120La12Mg48H18N120O75", "method": "Quenched from the melt with the learned potential PET-MAD, and partly relaxed in r²SCAN with the channel's inner planes held. The barriers use this stack's line-up, HSE06 edges for the channel, and dielectric-dependent PBE0 edges for the vibrating glass. The channel is two mirrored halves, whose backs are capped with hydrogen and face each other across a gap.", "check_against_measurements": {"summary": "Barriers for holes were compared with 18 photoemission values from three groups, mostly of simple oxides on GaN. A change of insulator within one group's values was 0.63 eV off, against 1.03 eV for predicting no change, but among the metal oxides alone it was hardly better than predicting no change. Barriers for electrons failed the same check (1.6 eV off, no better than no change), and oxynitrides, the interface's own dipole and the other properties are unchecked.", "properties": {"barrier for holes": {"bar": "missed, with an error in a change of 0.63 eV, where 0.5 was allowed and predicting no change gives 1.03", "least_change_taken_as_resolved": "0.65 eV"}}, "failed": {"barrier for electrons": "an error in a change of 1.63 eV, against a bar of 0.50 and 1.60 for predicting no change"}}, "known_limit": "Against 12 measured cases on GaN and SiC, ten of this method's conduction edges were within about 0.8 eV, as often high as low. MgO's was about 3 eV too low, and that of an oxide of Al and Ti 1.5 eV too high. So a change in the barrier for electrons between insulators was no better than predicting none.", "caveats": ["By our own rule, a cell is partly crystallised if its cations' strongest Bragg peak is over half a perfect crystal's. Glassy ones have 0.15 to 0.4 of it, and some lie between.", "The hybrid's gaps of these glasses can miss those of real films by about 2 eV either way. Silica's is 9.9 eV against a measured 8.9 (Afanas'ev and Stesmans, 2000), and MgO's barriers on GaN are 2.3 eV for holes and 0.1 for electrons, against a measured 1.2 and 2.8 (Supardan and colleagues, 2019)."], "why_null": "On GaN, this method put the conduction edge about 3 eV too low for MgO, and 1.5 eV too high for an oxide of Al and Ti, so it gives no barrier for electrons for insulators like those.", "against_photoemission": "This very pair wasn't compared. In the check's MgO on GaN, the insulator's conduction edge over the channel's valence edge is 2.91 eV below one group's measured value, and the barrier for holes is 1.12 eV above one group's measured value. This design may miss by another amount.", "quench_ps": 13.8, "partly_crystallised": false, "strongest_bragg_peak_of_the_cations": 0.312, "barriers_ev": {"electrons": null, "holes": 1.228}, "r2scan_gap_at_one_k_point_ev": 2.068, "largest_force_left_ev_angstrom": 0.11, "structure_from_learned_potential": {"lattice_angstrom": [[9.567, 5.524, 0.0], [-9.567, 5.524, 0.0], [0.0, 0.0, 47.347]], "sites_fractional": [["Ga", 0.9998, 0.4975, 0.5925], ["Ga", 0.1652, 0.8331, 0.5916], ["Ga", 0.0021, 0.0009, 0.5947], ["Ga", 0.1668, 0.3304, 0.596], ["Ga", 0.3321, 0.6616, 0.5918], ["Ga", 0.3334, 0.1684, 0.5926], ["Ga", 0.5008, 0.4962, 0.593], ["Ga", 0.6612, 0.8308, 0.5919], ["Ga", 0.4961, 0.9914, 0.5921], ["Ga", 0.6705, 0.3357, 0.5928], ["Ga", 0.8331, 0.6666, 0.5916], ["Ga", 0.8332, 0.1652, 0.5842], ["N", 0.1656, 0.6651, 0.5788], ["N", 0.3338, 0.0007, 0.579], ["N", 0.1643, 0.1656, 0.5799], ["N", 0.3313, 0.4931, 0.5795], ["N", 0.4972, 0.8289, 0.5777], ["N", 0.5022, 0.3312, 0.579], ["N", 0.6652, 0.6655, 0.5788], ["N", 0.8342, 0.9976, 0.5795], ["N", 0.6642, 0.1635, 0.5793], ["N", 0.8351, 0.5002, 0.5785], ["N", 0.9992, 0.836, 0.5789], ["N", 0.0023, 0.3316, 0.579], ["Ga", 0.1669, 0.6669, 0.5377], ["Ga", 0.3331, 0.0003, 0.5378], ["Ga", 0.1662, 0.1668, 0.5384], ["Ga", 0.3331, 0.4986, 0.5383], ["Ga", 0.4993, 0.8325, 0.5371], ["Ga", 0.5, 0.3333, 0.5379], ["Ga", 0.6661, 0.6658, 0.5378], ["Ga", 0.8339, 0.9973, 0.537], ["Ga", 0.6641, 0.1664, 0.537], ["Ga", 0.8337, 0.5002, 0.5376], ["Ga", 0.0, 0.8339, 0.5378], ["Ga", 0.0033, 0.3357, 0.5371], ["N", 0.0, 0.5, 0.5242], ["N", 0.1667, 0.8333, 0.5242], ["N", 0.0, 0.0, 0.5242], ["N", 0.1667, 0.3333, 0.5242], ["N", 0.3333, 0.6667, 0.5242], ["N", 0.3333, 0.1667, 0.5242], ["N", 0.5, 0.5, 0.5242], ["N", 0.6667, 0.8333, 0.5242], ["N", 0.5, 0.0, 0.5242], ["N", 0.6667, 0.3333, 0.5242], ["N", 0.8333, 0.6667, 0.5242], ["N", 0.8333, 0.1667, 0.5242], ["Ga", 0.0, 0.5, 0.4829], ["Ga", 0.1667, 0.8333, 0.4829], ["Ga", 0.0, 0.0, 0.4829], ["Ga", 0.1667, 0.3333, 0.4829], ["Ga", 0.3333, 0.6667, 0.4829], ["Ga", 0.3333, 0.1667, 0.4829], ["Ga", 0.5, 0.5, 0.4829], ["Ga", 0.6667, 0.8333, 0.4829], ["Ga", 0.5, 0.0, 0.4829], ["Ga", 0.6667, 0.3333, 0.4829], ["Ga", 0.8333, 0.6667, 0.4829], ["Ga", 0.8333, 0.1667, 0.4829], ["N", 0.1667, 0.6667, 0.4694], ["N", 0.3333, 1.0, 0.4694], ["N", 0.1667, 0.1667, 0.4694], ["N", 0.3333, 0.5, 0.4694], ["N", 0.5, 0.8333, 0.4694], ["N", 0.5, 0.3333, 0.4694], ["N", 0.6667, 0.6667, 0.4694], ["N", 0.8333, 1.0, 0.4694], ["N", 0.6667, 0.1667, 0.4694], ["N", 0.8333, 0.5, 0.4694], ["N", 0.0, 0.8333, 0.4694], ["N", 1.0, 0.3333, 0.4694], ["Ga", 0.1667, 0.6667, 0.428], ["Ga", 0.3333, 1.0, 0.428], ["Ga", 0.1667, 0.1667, 0.428], ["Ga", 0.3333, 0.5, 0.428], ["Ga", 0.5, 0.8333, 0.428], ["Ga", 0.5, 0.3333, 0.428], ["Ga", 0.6667, 0.6667, 0.428], ["Ga", 0.8333, 1.0, 0.428], ["Ga", 0.6667, 0.1667, 0.428], ["Ga", 0.8333, 0.5, 0.428], ["Ga", 0.0, 0.8333, 0.428], ["Ga", 1.0, 0.3333, 0.428], ["N", 0.0, 0.5, 0.4145], ["N", 0.1667, 0.8333, 0.4145], ["N", 0.0, 0.0, 0.4145], ["N", 0.1667, 0.3333, 0.4145], ["N", 0.3333, 0.6667, 0.4145], ["N", 0.3333, 0.1667, 0.4145], ["N", 0.5, 0.5, 0.4145], ["N", 0.6667, 0.8333, 0.4145], ["N", 0.5, 0.0, 0.4145], ["N", 0.6667, 0.3333, 0.4145], ["N", 0.8333, 0.6667, 0.4145], ["N", 0.8333, 0.1667, 0.4145], ["Ga", 0.0, 0.5, 0.3732], ["Ga", 0.1667, 0.8333, 0.3732], ["Ga", 0.0, 0.0, 0.3732], ["Ga", 0.1667, 0.3333, 0.3732], ["Ga", 0.3333, 0.6667, 0.3732], ["Ga", 0.3333, 0.1667, 0.3732], ["Ga", 0.5, 0.5, 0.3732], ["Ga", 0.6667, 0.8333, 0.3732], ["Ga", 0.5, 0.0, 0.3732], ["Ga", 0.6667, 0.3333, 0.3732], ["Ga", 0.8333, 0.6667, 0.3732], ["Ga", 0.8333, 0.1667, 0.3732], ["N", 0.1667, 0.6667, 0.3597], ["N", 0.3333, 1.0, 0.3597], ["N", 0.1667, 0.1667, 0.3597], ["N", 0.3333, 0.5, 0.3597], ["N", 0.5, 0.8333, 0.3597], ["N", 0.5, 0.3333, 0.3597], ["N", 0.6667, 0.6667, 0.3597], ["N", 0.8333, 1.0, 0.3597], ["N", 0.6667, 0.1667, 0.3597], ["N", 0.8333, 0.5, 0.3597], ["N", 0.0, 0.8333, 0.3597], ["N", 1.0, 0.3333, 0.3597], ["H", 0.3333, 1.0, 0.3381], ["H", 0.1667, 0.1667, 0.3381], ["H", 0.3333, 0.5, 0.3381], ["H", 0.5, 0.8333, 0.3381], ["H", 0.6667, 0.6667, 0.3381], ["H", 0.6667, 0.1667, 0.3381], ["H", 0.8333, 0.5, 0.3381], ["H", 0.0, 0.8333, 0.3381], ["H", 1.0, 0.3333, 0.3381], ["Ga", 0.0006, 0.5054, 0.0013], ["Ga", 0.1695, 0.8342, 0.9993], ["Ga", 0.0006, 0.0011, 0.9996], ["Ga", 0.1719, 0.3398, 0.0012], ["Ga", 0.3337, 0.6679, 0.9987], ["Ga", 0.3337, 0.1666, 0.9993], ["Ga", 0.5028, 0.5056, 0.9999], ["Ga", 0.6692, 0.8379, 0.9997], ["Ga", 0.4989, 0.9993, 0.0018], ["Ga", 0.6645, 0.3329, 0.9994], ["Ga", 0.8343, 0.6688, 0.9992], ["Ga", 0.8386, 0.1735, 0.0017], ["N", 0.1696, 0.6697, 0.0138], ["N", 0.3336, 0.0025, 0.014], ["N", 0.1677, 0.1681, 0.0129], ["N", 0.3377, 0.5048, 0.0141], ["N", 0.5013, 0.8336, 0.0137], ["N", 0.4994, 0.335, 0.0127], ["N", 0.6699, 0.6712, 0.013], ["N", 0.8359, 0.0037, 0.0136], ["N", 0.6675, 0.1691, 0.0136], ["N", 0.8288, 0.5004, 0.0134], ["N", 0.0006, 0.834, 0.013], ["N", 0.0046, 0.3392, 0.0143], ["Ga", 0.1678, 0.6675, 0.0548], ["Ga", 0.3329, 0.0002, 0.0549], ["Ga", 0.1669, 0.1666, 0.0546], ["Ga", 0.3343, 0.5012, 0.0549], ["Ga", 0.5, 0.8326, 0.0548], ["Ga", 0.4998, 0.3335, 0.0544], ["Ga", 0.6674, 0.6673, 0.0545], ["Ga", 0.8337, 0.9999, 0.0549], ["Ga", 0.6667, 0.1673, 0.055], ["Ga", 0.8324, 0.5001, 0.0547], ["Ga", 0.0001, 0.8331, 0.0544], ["Ga", 0.001, 0.3344, 0.0553], ["N", 0.0, 0.5, 0.0684], ["N", 0.1667, 0.8333, 0.0684], ["N", 0.0, 0.0, 0.0684], ["N", 0.1667, 0.3333, 0.0684], ["N", 0.3333, 0.6667, 0.0684], ["N", 0.3333, 0.1667, 0.0684], ["N", 0.5, 0.5, 0.0684], ["N", 0.6667, 0.8333, 0.0684], ["N", 0.5, 0.0, 0.0684], ["N", 0.6667, 0.3333, 0.0684], ["N", 0.8333, 0.6667, 0.0684], ["N", 0.8333, 0.1667, 0.0684], ["Ga", 0.0, 0.5, 0.1097], ["Ga", 0.1667, 0.8333, 0.1097], ["Ga", 0.0, 0.0, 0.1097], ["Ga", 0.1667, 0.3333, 0.1097], ["Ga", 0.3333, 0.6667, 0.1097], ["Ga", 0.3333, 0.1667, 0.1097], ["Ga", 0.5, 0.5, 0.1097], ["Ga", 0.6667, 0.8333, 0.1097], ["Ga", 0.5, 0.0, 0.1097], ["Ga", 0.6667, 0.3333, 0.1097], ["Ga", 0.8333, 0.6667, 0.1097], ["Ga", 0.8333, 0.1667, 0.1097], ["N", 0.1667, 0.6667, 0.1232], ["N", 0.3333, 1.0, 0.1232], ["N", 0.1667, 0.1667, 0.1232], ["N", 0.3333, 0.5, 0.1232], ["N", 0.5, 0.8333, 0.1232], ["N", 0.5, 0.3333, 0.1232], ["N", 0.6667, 0.6667, 0.1232], ["N", 0.8333, 1.0, 0.1232], ["N", 0.6667, 0.1667, 0.1232], ["N", 0.8333, 0.5, 0.1232], ["N", 0.0, 0.8333, 0.1232], ["N", 1.0, 0.3333, 0.1232], ["Ga", 0.1667, 0.6667, 0.1646], ["Ga", 0.3333, 1.0, 0.1646], ["Ga", 0.1667, 0.1667, 0.1646], ["Ga", 0.3333, 0.5, 0.1646], ["Ga", 0.5, 0.8333, 0.1646], ["Ga", 0.5, 0.3333, 0.1646], ["Ga", 0.6667, 0.6667, 0.1646], ["Ga", 0.8333, 1.0, 0.1646], ["Ga", 0.6667, 0.1667, 0.1646], ["Ga", 0.8333, 0.5, 0.1646], ["Ga", 0.0, 0.8333, 0.1646], ["Ga", 1.0, 0.3333, 0.1646], ["N", 0.0, 0.5, 0.1781], ["N", 0.1667, 0.8333, 0.1781], ["N", 0.0, 0.0, 0.1781], ["N", 0.1667, 0.3333, 0.1781], ["N", 0.3333, 0.6667, 0.1781], ["N", 0.3333, 0.1667, 0.1781], ["N", 0.5, 0.5, 0.1781], ["N", 0.6667, 0.8333, 0.1781], ["N", 0.5, 0.0, 0.1781], ["N", 0.6667, 0.3333, 0.1781], ["N", 0.8333, 0.6667, 0.1781], ["N", 0.8333, 0.1667, 0.1781], ["Ga", 0.0, 0.5, 0.2194], ["Ga", 0.1667, 0.8333, 0.2194], ["Ga", 0.0, 0.0, 0.2194], ["Ga", 0.1667, 0.3333, 0.2194], ["Ga", 0.3333, 0.6667, 0.2194], ["Ga", 0.3333, 0.1667, 0.2194], ["Ga", 0.5, 0.5, 0.2194], ["Ga", 0.6667, 0.8333, 0.2194], ["Ga", 0.5, 0.0, 0.2194], ["Ga", 0.6667, 0.3333, 0.2194], ["Ga", 0.8333, 0.6667, 0.2194], ["Ga", 0.8333, 0.1667, 0.2194], ["N", 0.1667, 0.6667, 0.2329], ["N", 0.3333, 1.0, 0.2329], ["N", 0.1667, 0.1667, 0.2329], ["N", 0.3333, 0.5, 0.2329], ["N", 0.5, 0.8333, 0.2329], ["N", 0.5, 0.3333, 0.2329], ["N", 0.6667, 0.6667, 0.2329], ["N", 0.8333, 1.0, 0.2329], ["N", 0.6667, 0.1667, 0.2329], ["N", 0.8333, 0.5, 0.2329], ["N", 0.0, 0.8333, 0.2329], ["N", 1.0, 0.3333, 0.2329], ["H", 0.3333, 1.0, 0.2545], ["H", 0.1667, 0.1667, 0.2545], ["H", 0.3333, 0.5, 0.2545], ["H", 0.5, 0.8333, 0.2545], ["H", 0.6667, 0.6667, 0.2545], ["H", 0.6667, 0.1667, 0.2545], ["H", 0.8333, 0.5, 0.2545], ["H", 0.0, 0.8333, 0.2545], ["H", 1.0, 0.3333, 0.2545], ["O", 0.833, 0.4564, 0.85], ["O", 0.5577, 0.0569, 0.8455], ["O", 0.7812, 0.0365, 0.771], ["O", 0.1441, 0.6689, 0.6739], ["Mg", 0.7167, 0.4008, 0.8849], ["O", 0.8901, 0.0261, 0.6925], ["Mg", 0.0587, 0.0729, 0.7192], ["O", 0.9825, 0.5091, 0.9634], ["O", 0.3398, 0.4167, 0.8559], ["Mg", 0.1702, 0.5027, 0.6548], ["La", 0.6807, 0.6943, 0.9271], ["Mg", 0.7219, 0.3738, 0.7633], ["O", 0.8001, 0.5741, 0.7799], ["O", 0.3232, 0.1732, 0.6315], ["Mg", 0.1705, 0.2916, 0.8861], ["Mg", 0.6703, 0.042, 0.8071], ["Mg", 0.6956, 0.2577, 0.8352], ["Mg", 0.1991, 0.3226, 0.8246], ["Mg", 0.1915, 0.8679, 0.8857], ["O", 0.1587, 0.8334, 0.6307], ["O", 0.654, 0.3222, 0.9586], ["O", 0.4949, 0.9962, 0.9627], ["La", 0.302, 0.5704, 0.7772], ["O", 0.0974, 0.7005, 0.8605], ["O", 0.0296, 0.8603, 0.9038], ["La", 0.6442, 0.9545, 0.6731], ["O", 0.8852, 0.8262, 0.741], ["Mg", 0.4914, 0.3435, 0.9424], ["O", 0.4929, 0.9625, 0.7831], ["O", 0.0958, 0.7417, 0.7294], ["Mg", 0.0146, 0.8397, 0.9453], ["O", 0.0211, 0.1614, 0.9159], ["La", 0.3168, 0.8662, 0.8225], ["Mg", 0.3542, 0.1797, 0.7112], ["O", 0.2101, 0.0667, 0.7398], ["O", 0.4707, 0.6817, 0.9082], ["O", 0.1173, 0.4258, 0.807], ["Mg", 0.3549, 0.5135, 0.9417], ["O", 0.5096, 0.4917, 0.6319], ["O", 0.0758, 0.134, 0.8588], ["O", 0.997, 0.9986, 0.6355], ["Mg", 0.1738, 0.185, 0.9439], ["Mg", 0.9552, 0.229, 0.7876], ["O", 0.6766, 0.724, 0.6767], ["O", 0.2684, 0.035, 0.7923], ["Mg", 0.9876, 0.0058, 0.8918], ["O", 0.9698, 0.8501, 0.8226], ["O", 0.5446, 0.241, 0.7382], ["O", 0.8407, 0.6726, 0.9589], ["O", 0.6012, 0.8421, 0.721], ["La", 0.8778, 0.718, 0.8597], ["Mg", 0.1418, 0.0317, 0.8265], ["La", 0.5394, 0.4228, 0.8149], ["Mg", 0.5668, 0.7335, 0.8258], ["O", 0.3754, 0.9829, 0.9041], ["Mg", 0.8214, 0.4957, 0.9444], ["O", 0.843, 0.1874, 0.9627], ["Mg", 0.8493, 0.3608, 0.6583], ["Mg", 0.9933, 0.649, 0.6479], ["O", 0.6846, 0.3381, 0.6314], ["O", 0.3445, 0.5205, 0.6777], ["O", 0.3265, 0.334, 0.9148], ["O", 0.3461, 0.6671, 0.9603], ["Mg", 0.4657, 0.1239, 0.7742], ["Mg", 0.3465, 0.3504, 0.6587], ["La", 0.8633, 0.2239, 0.7277], ["Mg", 0.9123, 0.0846, 0.8352], ["La", 0.9701, 0.5203, 0.8046], ["O", 0.4874, 0.9693, 0.6307], ["O", 0.2567, 0.9971, 0.8528], ["La", 0.0229, 0.3763, 0.9342], ["O", 0.0729, 0.2361, 0.7422], ["O", 0.06, 0.1355, 0.8033], ["O", 0.5102, 0.3406, 0.6824], ["O", 0.5458, 0.3005, 0.8617], ["O", 0.155, 0.3236, 0.635], ["La", 0.6095, 0.9169, 0.8773], ["O", 0.2863, 0.0119, 0.683], ["O", 0.6608, 0.8361, 0.6305], ["O", 0.6138, 0.2747, 0.7986], ["O", 0.0195, 0.3729, 0.6882], ["O", 0.3343, 0.3642, 0.7914], ["La", 0.813, 0.8251, 0.7875], ["Mg", 0.3349, 0.5854, 0.8745], ["Mg", 0.1733, 0.8858, 0.7607], ["O", 0.3343, 0.6543, 0.6303], ["O", 0.1757, 0.8503, 0.9611], ["O", 0.2816, 0.5565, 0.7322], ["Mg", 0.1738, 0.0017, 0.6494], ["O", 0.1716, 0.7148, 0.7877], ["Mg", 0.46, 0.3943, 0.8833], ["O", 0.8383, 0.6722, 0.6306], ["Mg", 0.0043, 0.5553, 0.7032], ["O", 0.8751, 0.4434, 0.9082], ["O", 0.7902, 0.8582, 0.888], ["Mg", 0.8434, 0.0339, 0.9422], ["O", 0.3352, 0.1663, 0.9592], ["O", 0.8846, 0.3409, 0.7696], ["O", 0.6781, 0.8531, 0.9602], ["O", 0.5539, 0.722, 0.7844], ["Mg", 0.7653, 0.8265, 0.7116], ["O", 0.4176, 0.7347, 0.8464], ["O", 0.1892, 0.353, 0.9622], ["Mg", 0.1952, 0.3861, 0.7086], ["Mg", 0.8991, 0.6545, 0.7428], ["Mg", 0.2005, 0.1798, 0.772], ["O", 0.8378, 0.516, 0.6755], ["Mg", 0.0071, 0.5113, 0.8752], ["O", 0.8354, 0.4638, 0.7286], ["Mg", 0.3389, 0.9981, 0.944], ["O", 1.0, 0.4843, 0.6309], ["O", 0.4158, 0.8392, 0.6845], ["O", 0.6774, 0.0265, 0.919], ["Mg", 0.0378, 0.1684, 0.6631], ["Mg", 0.4375, 0.101, 0.87], ["O", 0.1426, 0.4577, 0.8884], ["O", 0.8387, 0.2072, 0.8236], ["Mg", 0.4998, 0.8382, 0.9436], ["O", 0.711, 0.1989, 0.6835], ["La", 0.498, 0.1519, 0.6568], ["Mg", 0.6785, 0.508, 0.6532], ["Mg", 0.8177, 0.8226, 0.6469], ["Mg", 0.5902, 0.8905, 0.7597], ["O", 0.5124, 0.5119, 0.9606], ["Mg", 0.6723, 0.3655, 0.7051], ["O", 0.198, 0.2179, 0.6892], ["O", 0.6273, 0.4741, 0.909], ["Mg", 0.4203, 0.6806, 0.7056], ["O", 0.6656, 0.6343, 0.8348], ["O", 0.7256, 0.9215, 0.8296], ["Mg", 0.4974, 0.6448, 0.6494], ["Mg", 0.2372, 0.8307, 0.7], ["Mg", 0.6637, 0.1504, 0.9473], ["Mg", 0.3096, 0.8003, 0.6479], ["O", 0.9996, 0.0023, 0.9599]]}, "structure_after_r2scan": {"lattice_angstrom": [[9.567, 5.524, 0.0], [-9.567, 5.524, 0.0], [0.0, 0.0, 47.347]], "sites_fractional": [["Ga", 0.9971, 0.4963, 0.5926], ["Ga", 0.162, 0.8304, 0.5912], ["Ga", 0.9988, 0.9989, 0.5942], ["Ga", 0.1623, 0.3281, 0.596], ["Ga", 0.3289, 0.6598, 0.5923], ["Ga", 0.3285, 0.1671, 0.5922], ["Ga", 0.4973, 0.4936, 0.5938], ["Ga", 0.6583, 0.8295, 0.5933], ["Ga", 0.493, 0.9898, 0.593], ["Ga", 0.6689, 0.3367, 0.5927], ["Ga", 0.8312, 0.6679, 0.5923], ["Ga", 0.8309, 0.1645, 0.5847], ["N", 0.1636, 0.6632, 0.5787], ["N", 0.3315, 0.9997, 0.5792], ["N", 0.1607, 0.1647, 0.5793], ["N", 0.3288, 0.4917, 0.5798], ["N", 0.4951, 0.8281, 0.5783], ["N", 0.4992, 0.33, 0.579], ["N", 0.6619, 0.6643, 0.5795], ["N", 0.8302, 0.9958, 0.5797], ["N", 0.6615, 0.1625, 0.5795], ["N", 0.8335, 0.5015, 0.5786], ["N", 0.997, 0.8348, 0.5786], ["N", 0.9995, 0.3308, 0.5788], ["Ga", 0.1667, 0.6665, 0.5378], ["Ga", 0.333, 0.0003, 0.538], ["Ga", 0.1657, 0.1669, 0.5383], ["Ga", 0.3329, 0.4985, 0.5386], ["Ga", 0.4992, 0.8324, 0.5377], ["Ga", 0.4997, 0.3334, 0.538], ["Ga", 0.6656, 0.6657, 0.5383], ["Ga", 0.8333, 0.997, 0.5374], ["Ga", 0.6636, 0.1662, 0.5373], ["Ga", 0.8337, 0.5009, 0.5378], ["Ga", 0.9996, 0.8336, 0.5378], ["Ga", 0.003, 0.3355, 0.5372], ["N", 0.0, 0.5, 0.5242], ["N", 0.1667, 0.8333, 0.5242], ["N", 0.0, 0.0, 0.5242], ["N", 0.1667, 0.3333, 0.5242], ["N", 0.3333, 0.6667, 0.5242], ["N", 0.3333, 0.1667, 0.5242], ["N", 0.5, 0.5, 0.5242], ["N", 0.6667, 0.8333, 0.5242], ["N", 0.5, 0.0, 0.5242], ["N", 0.6667, 0.3333, 0.5242], ["N", 0.8333, 0.6667, 0.5242], ["N", 0.8333, 0.1667, 0.5242], ["Ga", 0.0, 0.5, 0.4829], ["Ga", 0.1667, 0.8333, 0.4829], ["Ga", 0.0, 0.0, 0.4829], ["Ga", 0.1667, 0.3333, 0.4829], ["Ga", 0.3333, 0.6667, 0.4829], ["Ga", 0.3333, 0.1667, 0.4829], ["Ga", 0.5, 0.5, 0.4829], ["Ga", 0.6667, 0.8333, 0.4829], ["Ga", 0.5, 0.0, 0.4829], ["Ga", 0.6667, 0.3333, 0.4829], ["Ga", 0.8333, 0.6667, 0.4829], ["Ga", 0.8333, 0.1667, 0.4829], ["N", 0.1667, 0.6667, 0.4694], ["N", 0.3333, 1.0, 0.4694], ["N", 0.1667, 0.1667, 0.4694], ["N", 0.3333, 0.5, 0.4694], ["N", 0.5, 0.8333, 0.4694], ["N", 0.5, 0.3333, 0.4694], ["N", 0.6667, 0.6667, 0.4694], ["N", 0.8333, 1.0, 0.4694], ["N", 0.6667, 0.1667, 0.4694], ["N", 0.8333, 0.5, 0.4694], ["N", 0.0, 0.8333, 0.4694], ["N", 1.0, 0.3333, 0.4694], ["Ga", 0.1667, 0.6667, 0.428], ["Ga", 0.3333, 1.0, 0.428], ["Ga", 0.1667, 0.1667, 0.428], ["Ga", 0.3333, 0.5, 0.428], ["Ga", 0.5, 0.8333, 0.428], ["Ga", 0.5, 0.3333, 0.428], ["Ga", 0.6667, 0.6667, 0.428], ["Ga", 0.8333, 1.0, 0.428], ["Ga", 0.6667, 0.1667, 0.428], ["Ga", 0.8333, 0.5, 0.428], ["Ga", 0.0, 0.8333, 0.428], ["Ga", 1.0, 0.3333, 0.428], ["N", 0.0, 0.5, 0.4145], ["N", 0.1667, 0.8333, 0.4145], ["N", 0.0, 0.0, 0.4145], ["N", 0.1667, 0.3333, 0.4145], ["N", 0.3333, 0.6667, 0.4145], ["N", 0.3333, 0.1667, 0.4145], ["N", 0.5, 0.5, 0.4145], ["N", 0.6667, 0.8333, 0.4145], ["N", 0.5, 0.0, 0.4145], ["N", 0.6667, 0.3333, 0.4145], ["N", 0.8333, 0.6667, 0.4145], ["N", 0.8333, 0.1667, 0.4145], ["Ga", 0.0, 0.5, 0.3732], ["Ga", 0.1667, 0.8333, 0.3732], ["Ga", 0.0, 0.0, 0.3732], ["Ga", 0.1667, 0.3333, 0.3732], ["Ga", 0.3333, 0.6667, 0.3732], ["Ga", 0.3333, 0.1667, 0.3732], ["Ga", 0.5, 0.5, 0.3732], ["Ga", 0.6667, 0.8333, 0.3732], ["Ga", 0.5, 0.0, 0.3732], ["Ga", 0.6667, 0.3333, 0.3732], ["Ga", 0.8333, 0.6667, 0.3732], ["Ga", 0.8333, 0.1667, 0.3732], ["N", 0.1667, 0.6667, 0.3597], ["N", 0.3333, 1.0, 0.3597], ["N", 0.1667, 0.1667, 0.3597], ["N", 0.3333, 0.5, 0.3597], ["N", 0.5, 0.8333, 0.3597], ["N", 0.5, 0.3333, 0.3597], ["N", 0.6667, 0.6667, 0.3597], ["N", 0.8333, 1.0, 0.3597], ["N", 0.6667, 0.1667, 0.3597], ["N", 0.8333, 0.5, 0.3597], ["N", 0.0, 0.8333, 0.3597], ["N", 1.0, 0.3333, 0.3597], ["H", 0.3333, 1.0, 0.3381], ["H", 0.1667, 0.1667, 0.3381], ["H", 0.3333, 0.5, 0.3381], ["H", 0.5, 0.8333, 0.3381], ["H", 0.6667, 0.6667, 0.3381], ["H", 0.6667, 0.1667, 0.3381], ["H", 0.8333, 0.5, 0.3381], ["H", 0.0, 0.8333, 0.3381], ["H", 1.0, 0.3333, 0.3381], ["Ga", 0.002, 0.5053, 0.0013], ["Ga", 0.1718, 0.8349, 0.9995], ["Ga", 0.0025, 0.0015, 0.9994], ["Ga", 0.174, 0.3404, 0.0011], ["Ga", 0.3357, 0.6683, 0.9988], ["Ga", 0.3359, 0.1674, 0.9995], ["Ga", 0.5045, 0.5057, 1.0], ["Ga", 0.6709, 0.8383, 0.9996], ["Ga", 0.5011, 0.9993, 0.002], ["Ga", 0.6667, 0.3331, 0.9995], ["Ga", 0.8368, 0.6694, 0.9992], ["Ga", 0.8407, 0.1729, 0.0016], ["N", 0.1711, 0.6699, 0.0137], ["N", 0.336, 0.0032, 0.0141], ["N", 0.1695, 0.1687, 0.0129], ["N", 0.3394, 0.505, 0.0142], ["N", 0.5032, 0.8339, 0.0138], ["N", 0.5017, 0.3355, 0.0129], ["N", 0.672, 0.6718, 0.013], ["N", 0.8378, 0.0035, 0.0136], ["N", 0.67, 0.1694, 0.0136], ["N", 0.8307, 0.501, 0.0135], ["N", 0.0029, 0.8349, 0.013], ["N", 0.0064, 0.3393, 0.0143], ["Ga", 0.168, 0.6675, 0.0546], ["Ga", 0.3332, 0.0004, 0.0549], ["Ga", 0.167, 0.1667, 0.0544], ["Ga", 0.3344, 0.5013, 0.0549], ["Ga", 0.5002, 0.8326, 0.0547], ["Ga", 0.5001, 0.3336, 0.0543], ["Ga", 0.6676, 0.6675, 0.0544], ["Ga", 0.8339, 1.0, 0.0547], ["Ga", 0.667, 0.1674, 0.0549], ["Ga", 0.8325, 0.5002, 0.0547], ["Ga", 0.0003, 0.8334, 0.0543], ["Ga", 0.0012, 0.3344, 0.0551], ["N", 0.0, 0.5, 0.0684], ["N", 0.1667, 0.8333, 0.0684], ["N", 0.0, 0.0, 0.0684], ["N", 0.1667, 0.3333, 0.0684], ["N", 0.3333, 0.6667, 0.0684], ["N", 0.3333, 0.1667, 0.0684], ["N", 0.5, 0.5, 0.0684], ["N", 0.6667, 0.8333, 0.0684], ["N", 0.5, 0.0, 0.0684], ["N", 0.6667, 0.3333, 0.0684], ["N", 0.8333, 0.6667, 0.0684], ["N", 0.8333, 0.1667, 0.0684], ["Ga", 0.0, 0.5, 0.1097], ["Ga", 0.1667, 0.8333, 0.1097], ["Ga", 0.0, 0.0, 0.1097], ["Ga", 0.1667, 0.3333, 0.1097], ["Ga", 0.3333, 0.6667, 0.1097], ["Ga", 0.3333, 0.1667, 0.1097], ["Ga", 0.5, 0.5, 0.1097], ["Ga", 0.6667, 0.8333, 0.1097], ["Ga", 0.5, 0.0, 0.1097], ["Ga", 0.6667, 0.3333, 0.1097], ["Ga", 0.8333, 0.6667, 0.1097], ["Ga", 0.8333, 0.1667, 0.1097], ["N", 0.1667, 0.6667, 0.1232], ["N", 0.3333, 1.0, 0.1232], ["N", 0.1667, 0.1667, 0.1232], ["N", 0.3333, 0.5, 0.1232], ["N", 0.5, 0.8333, 0.1232], ["N", 0.5, 0.3333, 0.1232], ["N", 0.6667, 0.6667, 0.1232], ["N", 0.8333, 1.0, 0.1232], ["N", 0.6667, 0.1667, 0.1232], ["N", 0.8333, 0.5, 0.1232], ["N", 0.0, 0.8333, 0.1232], ["N", 1.0, 0.3333, 0.1232], ["Ga", 0.1667, 0.6667, 0.1646], ["Ga", 0.3333, 1.0, 0.1646], ["Ga", 0.1667, 0.1667, 0.1646], ["Ga", 0.3333, 0.5, 0.1646], ["Ga", 0.5, 0.8333, 0.1646], ["Ga", 0.5, 0.3333, 0.1646], ["Ga", 0.6667, 0.6667, 0.1646], ["Ga", 0.8333, 1.0, 0.1646], ["Ga", 0.6667, 0.1667, 0.1646], ["Ga", 0.8333, 0.5, 0.1646], ["Ga", 0.0, 0.8333, 0.1646], ["Ga", 1.0, 0.3333, 0.1646], ["N", 0.0, 0.5, 0.1781], ["N", 0.1667, 0.8333, 0.1781], ["N", 0.0, 0.0, 0.1781], ["N", 0.1667, 0.3333, 0.1781], ["N", 0.3333, 0.6667, 0.1781], ["N", 0.3333, 0.1667, 0.1781], ["N", 0.5, 0.5, 0.1781], ["N", 0.6667, 0.8333, 0.1781], ["N", 0.5, 0.0, 0.1781], ["N", 0.6667, 0.3333, 0.1781], ["N", 0.8333, 0.6667, 0.1781], ["N", 0.8333, 0.1667, 0.1781], ["Ga", 0.0, 0.5, 0.2194], ["Ga", 0.1667, 0.8333, 0.2194], ["Ga", 0.0, 0.0, 0.2194], ["Ga", 0.1667, 0.3333, 0.2194], ["Ga", 0.3333, 0.6667, 0.2194], ["Ga", 0.3333, 0.1667, 0.2194], ["Ga", 0.5, 0.5, 0.2194], ["Ga", 0.6667, 0.8333, 0.2194], ["Ga", 0.5, 0.0, 0.2194], ["Ga", 0.6667, 0.3333, 0.2194], ["Ga", 0.8333, 0.6667, 0.2194], ["Ga", 0.8333, 0.1667, 0.2194], ["N", 0.1667, 0.6667, 0.2329], ["N", 0.3333, 1.0, 0.2329], ["N", 0.1667, 0.1667, 0.2329], ["N", 0.3333, 0.5, 0.2329], ["N", 0.5, 0.8333, 0.2329], ["N", 0.5, 0.3333, 0.2329], ["N", 0.6667, 0.6667, 0.2329], ["N", 0.8333, 1.0, 0.2329], ["N", 0.6667, 0.1667, 0.2329], ["N", 0.8333, 0.5, 0.2329], ["N", 0.0, 0.8333, 0.2329], ["N", 1.0, 0.3333, 0.2329], ["H", 0.3333, 1.0, 0.2545], ["H", 0.1667, 0.1667, 0.2545], ["H", 0.3333, 0.5, 0.2545], ["H", 0.5, 0.8333, 0.2545], ["H", 0.6667, 0.6667, 0.2545], ["H", 0.6667, 0.1667, 0.2545], ["H", 0.8333, 0.5, 0.2545], ["H", 0.0, 0.8333, 0.2545], ["H", 1.0, 0.3333, 0.2545], ["O", 0.8494, 0.4612, 0.8501], ["O", 0.5759, 0.0589, 0.8464], ["O", 0.7879, 0.0301, 0.7713], ["O", 0.1336, 0.6622, 0.6741], ["Mg", 0.7288, 0.4061, 0.8846], ["O", 0.8681, 0.991, 0.6875], ["Mg", 0.0275, 0.0424, 0.7221], ["O", 0.9824, 0.5051, 0.9635], ["O", 0.3463, 0.4186, 0.8564], ["Mg", 0.1596, 0.4973, 0.6555], ["La", 0.684, 0.6929, 0.9277], ["Mg", 0.7393, 0.3784, 0.7649], ["O", 0.8102, 0.5777, 0.7817], ["O", 0.3101, 0.17, 0.631], ["Mg", 0.1853, 0.2968, 0.8859], ["Mg", 0.6867, 0.0401, 0.8083], ["Mg", 0.712, 0.2595, 0.8359], ["Mg", 0.2158, 0.3189, 0.8246], ["Mg", 0.2078, 0.871, 0.8861], ["O", 0.1518, 0.8258, 0.6299], ["O", 0.6578, 0.3214, 0.959], ["O", 0.4997, 0.9964, 0.963], ["La", 0.3206, 0.5672, 0.7783], ["O", 0.1193, 0.703, 0.8609], ["O", 0.0463, 0.8653, 0.9035], ["La", 0.6293, 0.9522, 0.6746], ["O", 0.8857, 0.8302, 0.7383], ["Mg", 0.4964, 0.3443, 0.942], ["O", 0.5066, 0.9512, 0.7856], ["O", 0.0972, 0.7374, 0.731], ["Mg", 0.0213, 0.8415, 0.945], ["O", 0.0329, 0.1654, 0.9154], ["La", 0.3304, 0.8613, 0.8242], ["Mg", 0.3093, 0.1526, 0.706], ["O", 0.2004, 0.0545, 0.7393], ["O", 0.4782, 0.686, 0.9085], ["O", 0.135, 0.4205, 0.806], ["Mg", 0.359, 0.5145, 0.9415], ["O", 0.4995, 0.4829, 0.6327], ["O", 0.0922, 0.136, 0.8582], ["O", 0.9928, 0.996, 0.6342], ["Mg", 0.1809, 0.1876, 0.9436], ["Mg", 0.9773, 0.2307, 0.7843], ["O", 0.6644, 0.6901, 0.6759], ["O", 0.2885, 0.0342, 0.7914], ["Mg", 0.0025, 0.0102, 0.8918], ["O", 0.9864, 0.8462, 0.8222], ["O", 0.5963, 0.2173, 0.7414], ["O", 0.8467, 0.6742, 0.959], ["O", 0.5905, 0.8227, 0.722], ["La", 0.8955, 0.723, 0.8604], ["Mg", 0.1562, 0.0291, 0.827], ["La", 0.5668, 0.4355, 0.814], ["Mg", 0.5881, 0.7321, 0.8281], ["O", 0.3896, 0.9873, 0.9048], ["Mg", 0.8233, 0.4952, 0.9438], ["O", 0.8466, 0.1834, 0.9627], ["Mg", 0.8405, 0.358, 0.6582], ["Mg", 0.9862, 0.6453, 0.6478], ["O", 0.682, 0.342, 0.631], ["O", 0.3291, 0.5084, 0.6776], ["O", 0.3398, 0.3381, 0.9145], ["O", 0.3524, 0.6685, 0.9606], ["Mg", 0.4927, 0.1183, 0.7761], ["Mg", 0.3259, 0.3423, 0.6581], ["La", 0.8408, 0.2161, 0.7289], ["Mg", 0.9315, 0.0941, 0.8347], ["La", 0.987, 0.5181, 0.8053], ["O", 0.4798, 0.9682, 0.6318], ["O", 0.2732, 0.9991, 0.853], ["La", 0.0244, 0.3728, 0.9341], ["O", 0.0472, 0.2174, 0.7407], ["O", 0.0717, 0.1271, 0.8021], ["O", 0.4839, 0.3118, 0.6879], ["O", 0.56, 0.3034, 0.8619], ["O", 0.1432, 0.3171, 0.6349], ["La", 0.624, 0.9183, 0.878], ["O", 0.2738, 0.995, 0.6804], ["O", 0.655, 0.8349, 0.6321], ["O", 0.631, 0.2785, 0.8], ["O", 0.0048, 0.3661, 0.6886], ["O", 0.3513, 0.3563, 0.7919], ["La", 0.8385, 0.8444, 0.787], ["Mg", 0.3451, 0.5874, 0.8746], ["Mg", 0.1902, 0.8761, 0.7622], ["O", 0.3272, 0.6512, 0.6308], ["O", 0.1813, 0.8527, 0.9614], ["O", 0.2796, 0.5341, 0.7339], ["Mg", 0.1639, 0.9929, 0.6479], ["O", 0.1894, 0.7136, 0.7882], ["Mg", 0.477, 0.4042, 0.8824], ["O", 0.8376, 0.6805, 0.6311], ["Mg", 0.9921, 0.5465, 0.7028], ["O", 0.8858, 0.4474, 0.908], ["O", 0.8048, 0.866, 0.8915], ["Mg", 0.8476, 0.0313, 0.9411], ["O", 0.3397, 0.1679, 0.9595], ["O", 0.9015, 0.348, 0.7691], ["O", 0.681, 0.8532, 0.9603], ["O", 0.5778, 0.7133, 0.7867], ["Mg", 0.7464, 0.8002, 0.7101], ["O", 0.4343, 0.7362, 0.8465], ["O", 0.1932, 0.3538, 0.9622], ["Mg", 0.1733, 0.3668, 0.7097], ["Mg", 0.9011, 0.6572, 0.7435], ["Mg", 0.2255, 0.1671, 0.7736], ["O", 0.8309, 0.5135, 0.6752], ["Mg", 0.0219, 0.5154, 0.876], ["O", 0.8284, 0.4686, 0.7287], ["Mg", 0.345, 0.0003, 0.9443], ["O", 0.9928, 0.4802, 0.6308], ["O", 0.4035, 0.8213, 0.6857], ["O", 0.6844, 0.0309, 0.9188], ["Mg", 0.0225, 0.154, 0.662], ["Mg", 0.4538, 0.1049, 0.8703], ["O", 0.1551, 0.4612, 0.8897], ["O", 0.856, 0.212, 0.8227], ["Mg", 0.503, 0.8385, 0.943], ["O", 0.6991, 0.1928, 0.6819], ["La", 0.4934, 0.1625, 0.6548], ["Mg", 0.6809, 0.5291, 0.6553], ["Mg", 0.8156, 0.8305, 0.6498], ["Mg", 0.5981, 0.8784, 0.761], ["O", 0.5149, 0.5108, 0.9609], ["Mg", 0.6588, 0.3472, 0.7074], ["O", 0.176, 0.2015, 0.6882], ["O", 0.6396, 0.4737, 0.9103], ["Mg", 0.406, 0.6629, 0.7064], ["O", 0.6644, 0.6211, 0.8442], ["O", 0.7488, 0.9223, 0.8303], ["Mg", 0.4866, 0.6368, 0.6502], ["Mg", 0.2285, 0.8214, 0.7001], ["Mg", 0.6675, 0.1503, 0.9473], ["Mg", 0.3019, 0.7978, 0.6486], ["O", 0.0046, 0.0032, 0.9598]]}, "definitions": "The barrier for holes is the channel's valence edge less the insulator's, and that for electrons is the insulator's conduction edge less the channel's. By our own rule, the glass's valence edge passes over one filled level for every 20 anions, which in oxides usually puts it 0.2 to 0.7 eV under the highest, and with nitrogen can put it further. Its conduction edge passes over up to as many empty levels that are spread over fewer than ten atoms.", "run_times": ["r²SCAN and HSE06 on the channel's crystal (4 atoms): 11 s on 16 vCPUs (Intel Xeon).", "melt, quench and vibrations of the glass with PET-MAD, 6 runs (126 atoms): 1,002 to 2,464 s each on 4 vCPUs (AMD EPYC, Intel Xeon).", "r²SCAN relaxation of the glass in the DFT code, 6 runs (126 atoms): 178 to 383 s each on 16 vCPUs (AMD EPYC, Intel Xeon).", "levels of the glass in the DFT code, once with HSE06 and twice with dielectric-dependent PBE0, 6 runs (126 atoms): 284 to 640 s each on 16 vCPUs (AMD EPYC, Intel Xeon).", "melt and quench of the insulator on the channel with PET-MAD, 10 runs (303 atoms): 754 to 2,238 s each on 16 vCPUs (AMD EPYC, Intel Xeon).", "r²SCAN relaxation of the stack in the DFT code, 10 runs (393 atoms): 368 to 1,108 s each on 16 vCPUs (AMD EPYC, Intel Xeon)."]}